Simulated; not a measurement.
{"formula": "Ti3GeC2", "space_group": "P6_3/mmc", "property": "the optical frequencies, with the atoms that move in each", "method": {"name": "lattice dynamics at Γ, starting from the crystal as relaxed in revTPSS", "program": "VASP 6.6.1", "run_in": "revTPSS", "as_run": ["VASP calculated the vibrations at Γ from displacements in revTPSS, for the relaxed crystal."], "in_general": "The harmonic frequencies at the zone centre of the primitive cell are calculated in the ground state's own method and magnetic order, for a metal or an insulator. They leave out the longitudinal shift, anharmonicity and the rest of the zone, so they can't show that a crystal is stable. Against 15 or more crystals' measurements, r²SCAN's and HSE06's highest frequency was typically 2 or 3% off, more if soft. Our DFT code gives the force constants, or VASP the forces on displaced atoms, from which our own scripts take them. The scripts impose the crystal's symmetry and the acoustic sum rule, and find the modes."}, "notes": ["VASP calculated the vibrations at Γ from displacements in revTPSS, for the relaxed crystal."], "structure": {"cell": {"a": 3.078, "c": 17.742}, "sites": [["Ti", "2a", 0, 0, 0], ["Ti", "4f", "1/3", "2/3", 0.1332], ["Ge", "2b", 0, 0, 0.25], ["C", "4f", "1/3", "2/3", 0.5718]], "relaxed_in": "revTPSS", "starting_structure": "a calculated one from the Materials Project"}, "values": {"lowest_optical_vibration_at_Γ_in_cm⁻¹": 88, "highest_vibration_at_Γ_without_the_longitudinal_shift_in_cm⁻¹": 676}, "notes_on_the_results": {"notes": ["Optical vibrations at Γ in cm⁻¹, each with the element that has the largest share of its kinetic energy: 88 (×2, 86% Ti), 92 (×2, 88% Ge), 128 (×2, 69% Ge), 133 (86% Ti), 155 (73% Ge), 191 (×2, 82% Ti), 191 (×2, 93% Ti), 243 (66% Ge), 275 (94% Ti), 281 (×2, 99% Ti), 283 (×2, 100% Ti), 305 (70% Ti), 403 (98% Ti), 412 (94% Ti), 574 (85% C), 579 (84% C), 628 (×2, 93% C), 630 (×2, 93% C), 632 (×2, 86% C), 633 (×2, 86% C), 668 (95% C), 676 (94% C).", "Each element's frequency in cm⁻¹, if one of its atoms moved in every primitive cell, all in step, with the other atoms held, as a root mean square over sites and directions: Ti 285, Ge 150 and C 597. That leaves out the forces between an atom and its own copies, the nearest 3.1 Å away, so an atom that moved alone could be far faster. The root mean square of all the frequencies at Γ, with the three acoustic ones as zero, is 404 cm⁻¹."]}, "run_times": {"this_calculation": ["VASP, revTPSS forces in one displaced cell for Γ phonons, 10 runs (12 atoms, 768 k-points): 4.5 to 14 min each on 16 vCPUs, summing to 1.8 h."]}}